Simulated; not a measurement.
{"reaction": "AlMe2(NH2) → AlMe(NH2) + Me", "what": "Loss of Me from amidodimethylaluminium as a radical, in the gas", "ligands": {"Me": "methyl", "NH2": "amido"}, "about": "Each species is calculated as one uncharged molecule in vacuum, in its lowest form found, whatever its form in a real solid, liquid or vapour. Molecules are chosen to fill series, and some have never been made.", "series": ["Loss of Me from MMe2(NH2) as a radical, in the gas", "Loss of X from Al(NH2)X2 as a radical, in the gas", "Loss of Me from AlMe2Z as a radical, in the gas", "Loss of Me from AlMeₙ(NH2)₃₋ₙ as a radical, in the gas"], "method": {"program": "The DFT code, in Gaussian basis sets, with all electrons and scalar relativity (X2C).", "structures": "Shapes, conformers and spins were searched with the learned potential OrbMol-v2. The lowest few of each spin were then relaxed in PBE0-D3(BJ), which also gave the harmonic vibrations. That used x2c-TZVPPall on C and H, and the energies' basis on other atoms.", "energies": "Single points on those structures, each with a search for lower electronic states, in x2c-TZVPPall (quadruple zeta from K on) with added diffuse functions, and with no counterpoise correction. Open shells are unrestricted, and so is a singlet where that lowers it. Each species has the spin that is lowest in ωB97M-V, which is the main method. ωB97M(2) is a double hybrid.", "CCSD(T)": "On restricted Hartree–Fock orbitals, in x2c-TZVPPall, plus MP2's change on going to x2c-QZVPPall with added diffuse functions. Hf to Hg instead have cc-pwCVTZ-PP and cc-pwCVQZ-PP, with core potentials. The valence is correlated, with any shells just under it, and the rest is frozen. It isn't extrapolated to a complete basis.", "thermal_terms": "An ideal gas at 1 bar, of rigid rotors with PBE0-D3(BJ)'s unscaled harmonic vibrations. The entropy of modes under about 100 cm⁻¹ is damped by Grimme's formula. Only one conformer counts, so entropies and free energies of floppy molecules are rough. All the methods share these terms, and the spin–orbit shift.", "charges_and_bond_orders": "Intrinsic charges and spin populations come from the DFT code's own form of intrinsic atomic orbitals, and bond orders are Wiberg–Mayer indices in similar orbitals.", "spin_orbit_coupling": "Only degenerate radicals' first-order lowering is counted, from their PBE0 orbitals, or for a free atom from the DFT code's built-in PBE atom."}, "check_against_measurements": "This reaction counts as unchecked, as the check had too few cases like it. On 36 measured main-group bond enthalpies (nearly all to H, halogens or alkyls, and none of them to Ga or In), ωB97M-V is off by a mean of 10 kJ/mol (3.1%), and passes the marks that were set beforehand.", "check_of_the_search": "Of 139 random reactions that were searched again, with 2.5 times the effort and other random starts, 0 of 263 species and 2 of 32 saddles came out over 4 kJ/mol lower. The largest fall in a barrier was 41 kJ/mol (13%). The reaction enthalpies moved by a mean of 0.1 kJ/mol (0.04%). That leaves out 1 whose repeat hadn't ended.", "products_less_reactants": {"enthalpy_at_298_K_kJ_per_mol": {"ωB97M-V": 362.4, "PBE0-D3(BJ)": 336.4, "r²SCAN-D4": 323.8, "ωB97M(2)": 355.4, "CCSD(T)": 348.5}, "agreement": "The 5 values agree on its sign. They span 39 kJ/mol, or 11% of ωB97M-V's.", "its_parts_kJ_per_mol": {"ωB97M-V electronic energy": 375.4, "spin–orbit shift": 0.0, "PBE0-D3(BJ) zero-point energy": -17.6, "heating to 298 K": 4.6}, "PBE0-D3(BJ)_entropy_at_298_K_J_per_mol_K": 160, "ωB97M-V_Gibbs_energy_at_1_bar_kJ_per_mol": {"298 K": 315, "500 K": 281, "700 K": 248}, "D3(BJ)_dispersion's_part_of_PBE0's_value_kJ_per_mol": 4.4}, "the_broken_bond_in_PBE0-D3(BJ)": {"ligand": "Me", "distances_Å": {"Al–C": 1.953}, "bond_order": 0.82, "relaxed_force_constant_N_per_m": 231, "ligand's_intrinsic_charge_e": -0.39, "ligand's_Bader_charge_e": -0.76, "electronic_energy_to_part_the_unrelaxed_fragments_kJ_per_mol": 389, "their_relaxation_afterwards_kJ_per_mol": {"the rest": 0, "the ligand": -40}}, "ceilings_on_the_rate": {"method": "A rough ceiling, as no path was searched: the equilibrium constant, times the rate at which the two products would rejoin if every collision of hard spheres 5 Å across did so, and at most kT/h. A barrier to rejoining, a change of spin or the need to line up makes the real rate lower, perhaps by powers of ten. It's the forward rate alone, in the high-pressure limit, so a small molecule at a reactor's pressure can be far slower, and a surface far faster. The rates aren't checked against measurements, and an error of 10 kJ/mol changes one 8-fold at 300 °C. The methods share their entropies, whose error can be tenfold too, and isn't in the spread.", "200 °C": {"log10_of_the_rate_per_s": {"ωB97M-V": -21.5, "PBE0-D3(BJ)": -18.7, "r²SCAN-D4": -17.3, "ωB97M(2)": -20.7, "CCSD(T)": -20.0}, "spread_across_methods_in_powers_of_ten": 4.3, "in_ωB97M-V": {"set_by": "the products' parting", "ΔH_kJ_per_mol": 362, "log10_of_the_prefactor_of_exp(−ΔH/RT)_per_s": 18.5}}, "300 °C": {"log10_of_the_rate_per_s": {"ωB97M-V": -14.5, "PBE0-D3(BJ)": -12.2, "r²SCAN-D4": -11.0, "ωB97M(2)": -13.9, "CCSD(T)": -13.3}, "spread_across_methods_in_powers_of_ten": 3.5, "in_ωB97M-V": {"set_by": "the products' parting", "ΔH_kJ_per_mol": 362, "log10_of_the_prefactor_of_exp(−ΔH/RT)_per_s": 18.4}}, "400 °C": {"log10_of_the_rate_per_s": {"ωB97M-V": -9.7, "PBE0-D3(BJ)": -7.6, "r²SCAN-D4": -6.7, "ωB97M(2)": -9.1, "CCSD(T)": -8.6}, "spread_across_methods_in_powers_of_ten": 3.0, "in_ωB97M-V": {"set_by": "the products' parting", "ΔH_kJ_per_mol": 361, "log10_of_the_prefactor_of_exp(−ΔH/RT)_per_s": 18.3}}}, "species": [{"species": "AlMe2(NH2)", "name": "amidodimethylaluminium", "formula": "C2H8AlN", "spin": "singlet", "starts_relaxed": {"by the learned potential": 24, "by DFT, until clearly higher": 1}, "in_PBE0-D3(BJ)": {"bonds_to_the_centre": [{"ligand": "Me", "count": 2, "distances_Å": {"Al–C": 1.953}, "bond_order": 0.82, "relaxed_force_constant_N_per_m": 231, "ligand's_intrinsic_charge_e": -0.39}, {"ligand": "NH2", "count": 1, "distances_Å": {"Al–N": 1.774}, "bond_order": 0.97, "relaxed_force_constant_N_per_m": 379, "ligand's_intrinsic_charge_e": -0.4}], "angles_degrees": {"C–Al–C": [123], "C–Al–N": [118]}, "centre's_charge_e": {"intrinsic": 1.19, "Bader": 2.34}, "dipole_moment_D": 0.49, "highest_filled_level_eV": -7.24, "orbital_gap_eV": 6.79, "zero_point_energy_kJ_per_mol": 253.9, "entropy_at_298_K_J_per_mol_K": 344, "strongest_harmonic_infrared_bands_[cm⁻¹,km/mol]": [[419, 156], [757, 184], [838, 182], [1221, 59], [1567, 54]], "atoms_Å": "Al 0.000 0.000 0.000; C -0.128 -1.938 0.197; H -0.367 -2.213 1.229; H -0.928 -2.350 -0.425; H 0.798 -2.453 -0.071; C -1.532 1.200 0.164; H -1.250 2.255 0.125; H -2.255 1.025 -0.638; H -2.068 1.035 1.103; N 1.590 0.707 -0.344; H 2.445 0.187 -0.453; H 1.775 1.691 -0.452"}}, {"species": "AlMe(NH2)", "name": "amido(methyl)aluminium", "formula": "CH5AlN", "spin": "doublet", "⟨S²⟩_in_ωB97M-V": 0.751, "starts_relaxed": {"by the learned potential": 24, "by DFT, until clearly higher": 3}, "in_PBE0-D3(BJ)": {"bonds_to_the_centre": [{"ligand": "Me", "count": 1, "distances_Å": {"Al–C": 1.969}, "bond_order": 0.87, "relaxed_force_constant_N_per_m": 206, "ligand's_intrinsic_charge_e": -0.37}, {"ligand": "NH2", "count": 1, "distances_Å": {"Al–N": 1.777}, "bond_order": 1.02, "relaxed_force_constant_N_per_m": 368, "ligand's_intrinsic_charge_e": -0.4}], "angles_degrees": {"C–Al–N": [118]}, "centre's_charge_e": {"intrinsic": 0.77, "Bader": 1.55}, "centre's_intrinsic_spin_population": 0.85, "dipole_moment_D": 0.72, "highest_filled_level_eV": -5.21, "orbital_gap_eV": 3.35, "zero_point_energy_kJ_per_mol": 158.1, "entropy_at_298_K_J_per_mol_K": 309, "strongest_harmonic_infrared_bands_[cm⁻¹,km/mol]": [[330, 40], [412, 118], [710, 84], [805, 107], [1557, 44]], "atoms_Å": "Al 0.000 0.000 0.000; C 0.936 -0.036 -1.732; H 0.447 0.618 -2.458; H 0.940 -1.044 -2.155; H 1.972 0.293 -1.612; N 0.913 0.554 1.421; H 0.550 0.625 2.357; H 1.877 0.853 1.403"}}, {"species": "Me", "name": "methyl radical", "formula": "CH3", "smiles": "[CH3]", "spin": "doublet", "⟨S²⟩_in_ωB97M-V": 0.753}], "run_times": ["search over shapes, conformers and spins, with the learned potential OrbMol-v2, 3 runs (4 to 12 atoms): 14 to 128 s each on 4 vCPUs (AMD EPYC, Intel Xeon).", "PBE0-D3(BJ) relaxations and vibrations, in the DFT code, 3 runs (4 to 12 atoms): 14 to 67 s each on 4 vCPUs (AMD EPYC, Intel Xeon).", "single points in four functionals, with PBE0's charges and bond orders, in the DFT code, 3 runs (4 to 12 atoms): 15 to 47 s each on 4 vCPUs (AMD EPYC).", "CCSD(T) in a triple-zeta basis, and MP2 in a quadruple-zeta one, in the DFT code, 2 runs (8 to 12 atoms): 18 to 29 s each on 8 vCPUs (AMD EPYC).", "CCSD(T) in a triple-zeta basis, and MP2 in a quadruple-zeta one, in the DFT code (4 atoms): 4 s on 4 vCPUs (AMD EPYC).", "PBE0-D3(BJ) single points of the two unrelaxed fragments, in the DFT code (8 atoms): 5 s on 4 vCPUs (AMD EPYC)."]}